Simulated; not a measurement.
{"formula": "SrPmAgTe3", "space_group": "P2_1/m", "property": "electric field gradients and quadrupole couplings", "method": {"name": "r²SCAN+rVV10", "program": "our DFT code", "known_error": "In our tests on 74 crystals, 83 quadrupole couplings of various elements lay typically 10% from the measured ones, and within 25% four times in five, though small ones can be far off."}, "notes": ["The gradients are for atoms at rest. Vzz is the tensor's principal value of largest size. A coupling is the size of eQVzz/h, for the isotope's tabulated quadrupole moment Q (Stone, IAEA, INDC(NDS)-0833, 2021). A site's number counts its element's sites in the structure's order.", "Spin–orbit coupling is left out, which can move the gradients at and beside Te. In our tests it moved some heavy elements' by next to nothing, and Bi's in Bi₂Se₃ by over half.", "Any hyperfine field from the 4f moments of Pm is left out.", "The remaining notes are on the crystal's structure and ground state.", "Pm is calculated as trivalent, with its 4f electrons held in the core, so their moment and levels are left out. Its PAW file is pslibrary's, regenerated with an added f projector that was set by agreement with VASP.", "r²SCAN+rVV10 puts Cu's and Ag's filled d levels too high, so such a compound's gap is typically 0.6 to 1.1 eV too narrow, and can close.", "With spin–orbit coupling a gap in r²SCAN+rVV10 is usually too narrow, so it needn't be nearer the real one than the gap without.", "The ground state's values with spin–orbit coupling are our DFT code's without it, plus the changes that VASP finds in r²SCAN, since our DFT code can't add it with our PAW files that hold 4f electrons in the core."], "caution": "Some of these results are doubtful; see the notes after them.", "structure": {"cell": {"a": 9.048, "b": 4.441, "c": 9.961, "beta": 103.81}, "sites": [["Ag", "2e", 0.0819, 0.25, 0.0807], ["Sr", "2e", 0.1932, 0.25, 0.7462], ["Pm", "2e", 0.6778, 0.25, 0.668], ["Te", "2e", 0.0897, 0.25, 0.368], ["Te", "2e", 0.5687, 0.25, 0.3389], ["Te", "2e", 0.7483, 0.25, 0.9885]], "relaxed_in": "r²SCAN+rVV10", "starting_structure": "a calculated one from the Alexandria database"}, "values": {"sites": {"Ag": {"Vzz_1e21_V_per_m2": 1.9, "asymmetry": 0.2}, "Sr": {"Vzz_1e21_V_per_m2": -2.25, "asymmetry": 0.36, "Vzz_axis": "along b", "isotope": "87Sr", "quadrupole_coupling_size_MHz": 16.6, "highest_NQR_line_MHz": 2.74}, "Pm": {"Vzz_1e21_V_per_m2": null}, "Te1": {"Vzz_1e21_V_per_m2": 13.3, "asymmetry": 0.11}, "Te2": {"Vzz_1e21_V_per_m2": -4.05, "asymmetry": 0.11}, "Te3": {"Vzz_1e21_V_per_m2": -18.9, "asymmetry": 0.97}}}, "ground_state": {"method": "r²SCAN+rVV10", "program": "our DFT code", "energy_above_hull_meV_per_atom": 0, "magnetic_order_without_4f_moments": "none"}, "notes_on_the_results": {"notes": ["In 10²¹ V/m², Vzz comes out as −2.8 (asymmetry 0.36) at Pm. That isn't given as a value, since the 4f electrons are frozen as a round shell, which leaves out their own gradient.", "Where the asymmetry is near 1, Vzz's sign and axis say little.", "The remaining notes are on the crystal's structure and ground state.", "The ground state's band edges weren't searched for again with spin–orbit coupling, so its gap with that may be too wide."]}, "run_times": {"this_property": ["Our DFT code, r²SCAN+rVV10 single point with electric field gradients (12 atoms, 100 k-points): 22 s on 16 vCPUs (Intel Xeon)."]}}